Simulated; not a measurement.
{"formula": "Ho2Mo3Si4", "space_group": "P2_1/c", "property": "electric field gradients and quadrupole couplings", "method": {"name": "r²SCAN", "program": "our DFT code", "known_error": "In our tests on 74 crystals, 83 quadrupole couplings of various elements lay typically 10% from the measured ones, and within 25% four times in five, though small ones can be far off."}, "notes": ["The gradients are for atoms at rest. Vzz is the tensor's principal value of largest size. A coupling is the size of eQVzz/h, for the isotope's tabulated quadrupole moment Q (Stone, IAEA, INDC(NDS)-0833, 2021). A site's number counts its element's sites in the structure's order.", "In our tests on five metals of lanthanides with 4f in the core, each relaxed in both codes, our DFT code's and VASP's gradients at atoms other than the lanthanide and Pt differed by up to a quarter, and small ones and their asymmetries by more.", "Any hyperfine field from the 4f moments of Ho is left out.", "The remaining notes are on the crystal's structure and ground state.", "A real form can lie above another if it is made at high pressure or temperature. DFT can also misrank two forms, as r²SCAN puts rutile above anatase, and hcp Co above bcc.", "Ho is calculated as trivalent, with its 4f electrons held in the core, so their moment and levels are left out. Its PAW file is pslibrary's, regenerated with an added f projector that was set by agreement with VASP."], "caution": "Some of these results are doubtful; see the notes after them.", "values": {"sites": {"Ho": {"Vzz_1e21_V_per_m2": null}, "Mo1": {"Vzz_1e21_V_per_m2": 2.97, "asymmetry": 0.18, "Vzz_axis": "at 79° to its shortest bond (to Si)", "isotope": "95Mo", "quadrupole_coupling_size_MHz": 1.58, "highest_NQR_line_MHz": 0.47}, "Mo2": {"Vzz_1e21_V_per_m2": 4.2, "asymmetry": 0.39, "Vzz_axis": "at 46° to its shortest bond (to Si)", "isotope": "95Mo", "quadrupole_coupling_size_MHz": 2.23, "highest_NQR_line_MHz": 0.652}, "Si1": {"Vzz_1e21_V_per_m2": 2.16, "asymmetry": 0.52}, "Si2": {"Vzz_1e21_V_per_m2": 2.13, "asymmetry": 0.96}}}, "structure": {"cell": {"a": 6.826, "b": 6.887, "c": 6.707, "beta": 108.86}, "sites": [["Ho", "4e", 0.3086, 0.1701, 0.4375], ["Mo", "2a", 0, 0, 0], ["Mo", "4e", 0.2506, 0.6629, 0.2514], ["Si", "4e", 0.0048, 0.6312, 0.8723], ["Si", "4e", 0.4104, 0.5445, 0.6321]], "relaxed_in": "r²SCAN", "starting_structure": "a calculated one from the Materials Project"}, "ground_state": {"method": "r²SCAN", "program": "our DFT code", "energy_above_hull_meV_per_atom": 6, "magnetic_order_without_4f_moments": "none"}, "notes_on_the_results": {"notes": ["In 10²¹ V/m², Vzz comes out as +6.88 (asymmetry 0.66) at Ho. That isn't given as a value, since the 4f electrons are frozen as a round shell, which leaves out their own gradient.", "By Löwdin's projections, Mo1's d orbitals hold 5.38 electrons, and dxy + dx²−y² − (dxz + dyz)/2 − dz² is +0.04, with z along the axis of Vzz; Mo2's d orbitals hold 5.50 electrons, and dxy + dx²−y² − (dxz + dyz)/2 − dz² is +0.03, with z along the axis of Vzz. These counts move charge from anions to cations, so they compare only between sites with like neighbours, and to about 0.03 electron. A positive imbalance makes Vzz more positive, but uneven p orbitals, which aren't counted, often outweigh it.", "At Si1 and Si2, a coarser mesh of k-points may change the gradient by up to a quarter, or by 0.04 × 10²¹ V/m² where it is small.", "Where the asymmetry is near 1, Vzz's sign and axis say little.", "The remaining notes are on the crystal's structure and ground state.", "The crystal lies 6 meV per atom above another structure of this formula, one built by analogy with a form of Lu₂Mo₃Si₄, in space group Pnma."]}, "run_times": {"this_property": ["Our DFT code, r²SCAN single point with electric field gradients, 2 runs (18 atoms): 20 s (336 k-points) and 29 s (640 k-points) on 16 vCPUs (AMD EPYC).", "Our DFT code, r²SCAN single point (18 atoms, 336 k-points): 33 s on 16 vCPUs (AMD EPYC).", "Together these used 22 vCPU-minutes."]}}